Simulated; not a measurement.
{"formula": "Ca4LaO(BO3)3", "space_group": "Cm", "property": "surface energy and band edges", "of": {"face": "(2 0 -1)", "terminations": ["O, with 2 O at 0.11 Å beneath it as cut", "2 O, with 2 O at 0.19 Å and OB2 at 0.49 Å beneath it as cut"]}, "method": {"name": "r²SCAN on a slab", "program": "dft"}, "notes": ["The cut breaks 10.2 Ca–O (2.35 to 2.45 Å) and 2.5 La–O (2.30 to 2.45 Å) bonds per nm², for the two new faces together.", "The slab's two sides differ, so its energy and stress are their means, and any pair of numbers is in the order of the terminations.", "The slab is bare and stoichiometric. A learned potential (PET-OMat) chose its cut.", "The remaining notes are on the crystal's structure and ground state.", "The gap in r²SCAN is typically 20 to 30% too narrow, by our tests."], "caution": "Some of these results are doubtful; see the notes after them.", "values": {"mean_surface_energy_J_per_m2": null, "ionisation_energy_eV": null, "electron_affinity_eV": null}, "structure": {"cell": {"a": 8.147, "b": 16.047, "c": 3.628, "beta": 101.4}, "sites": [["Ca", "4b", 0, 0.1144, 0], ["Ca", "4b", 0.1287, 0.3186, 0.3381], ["La", "2a", 0.3532, 0, 0.6652], ["B", "2a", 0.7412, 0, 0.3764], ["B", "4b", 0.3128, 0.1958, 0.7578], ["O", "2a", 0.1734, 0, 0.0818], ["O", "2a", 0.5683, 0, 0.279], ["O", "4b", 0.1601, 0.1687, 0.5588], ["O", "4b", 0.322, 0.2707, 0.9453], ["O", "4b", 0.326, 0.4252, 0.4247], ["O", "4b", 0.4554, 0.1485, 0.7631]], "relaxed_in": "r²SCAN", "starting_structure": "a measured one from the Crystallography Open Database", "slab": {"atoms": 108, "thickness_A": 17.8, "surface_cell": {"a": 9.4, "b": 9.4, "gamma": 62.7}}}, "ground_state": {"method": "r²SCAN", "program": "dft", "energy_above_hull_meV_per_atom": 1, "magnetic_order": "none"}, "notes_on_the_results": {"notes": ["As cut, the slab has an electric field inside, from a polar cut or from charge that passes between its sides, and it wasn't relaxed. Another termination of this face needn't have one. Such a field tilts a slab's levels, and makes its energy depend on its thickness. So its figures are unreliable, and none is given as a value."], "on_the_method": {"known_error": "None applies, since it gives no value."}}, "run_times": {"this_property": ["The learned potential PET-OMat, first guess at the structure, which DFT may not use (18 atoms): 9 s on 4 vCPUs (Intel Xeon).", "The learned potential PET-OMat, screening and relaxations of candidate slabs, 5 runs (at most 128 atoms): from 93 s (1 face) to 11 min (13 faces) on 16 vCPUs (AMD EPYC), summing to 26 min.", "r²SCAN single point, 17 runs: from 40 s (18 atoms, 931 k-points) to 6.5 min (108 atoms, 42 k-points, cell with vacuum) on 16 vCPUs (AMD EPYC), summing to 47 min.", "r²SCAN single point, 5 runs (18 atoms): from 16 s (63 k-points) to 28 s (81 k-points) on 4 vCPUs (AMD EPYC), summing to 1.8 min.", "r²SCAN single point with band energies, 2 runs (18 atoms, bands at 1 k-point): 13 s (24 k-points) and 15 s (45 k-points) on 4 vCPUs (AMD EPYC).", "HSE06 single point (18 atoms, 24 k-points): 18 s on 16 vCPUs (AMD EPYC).", "Together these used 20 vCPU-hours.", "These runs were for 7 cuts of its faces together."]}}